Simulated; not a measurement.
{"formula": "MgNi", "space_group": "P6_3/mmc", "property": "plasma frequency and Fermi velocity", "method": {"name": "r²SCAN", "program": "The DFT code and BoltzTraP2 26.3.1", "known_error": "In our tests on 28 metals, its plasma frequencies missed the measured ones by 13% in the median and were mostly too high, most of all in the magnets Fe and FeSn, at 1.7 and 2.6 times the measured."}, "notes": ["BoltzTraP2 interpolated the bands from 4284 irreducible k-points. The sums over the Fermi surface are at 300 K, without spin–orbit coupling. The plasma frequency is Drude's, unscreened. All electrons are taken to have one mean free path λ, which isn't calculated. Correlations that make electrons heavier are left out."], "values": {"plasma_frequency_eV": 3.68, "rms_fermi_velocity_1e5_m_per_s": 3.38, "resistivity_times_mean_free_path_1e-16_ohm_m2": 13.2, "lowest_plasma_frequency_eV": 3.34, "highest_plasma_frequency_eV": 3.84, "resistivity_times_mean_free_path_along_best_axis_1e-16_ohm_m2": 12.3, "resistivity_times_mean_free_path_along_worst_axis_1e-16_ohm_m2": 15.6}, "structure": {"cell": {"a": 4.986, "c": 7.948}, "sites": [["Mg", "2a", 0, 0, 0], ["Mg", "4f", "1/3", "2/3", 0.0716], ["Ni", "6h", 0.8242, 0.6484, 0.25]], "relaxed_in": "r²SCAN", "starting_structure": "a calculated one from the Alexandria database"}, "ground_state": {"method": "r²SCAN", "program": "dft", "energy_above_hull_meV_per_atom": 47, "magnetic_order": "none"}, "notes_on_the_results": {"notes": ["The plasma frequency is 3.84 eV in the ab plane and 3.34 along c, with a root mean square of 3.68. On their own k-mesh, these sums have 0.65 states per eV and atom at the Fermi level.", "The resistivity times λ is 12.3 × 10⁻¹⁶ Ω m² in the ab plane and 15.6 along c, with a harmonic mean of 13.2.", "The remaining notes are on the crystal's structure and ground state.", "Another structure of this formula, one built by analogy with a form of MgCo, in space group Fd-3m, lies 40 meV per atom below the crystal."]}, "run_times": {"this_property": ["r²SCAN single point with band energies (12 atoms, 320 k-points, bands at 56 k-points): 34 s on 4 vCPUs (Intel Xeon).", "r²SCAN single point with band energies, 14 runs (12 atoms, 320 k-points): from 6 s (bands at 280 k-points) to 39 s (bands at 630 k-points) on 16 vCPUs, summing to 5.5 min.", "BoltzTraP2, band interpolation and Boltzmann transport, 5 runs (12 atoms, 9 bands): from 5 s (56 irreducible k-points) to 23 s (1,596 irreducible k-points) on 4 vCPUs (Intel Xeon), summing to 47 s.", "BoltzTraP2, band interpolation and Boltzmann transport (12 atoms, 9 bands, 4,284 irreducible k-points): 2.0 min on 32 vCPUs (AMD EPYC).", "Together these used 2.6 vCPU-hours."]}}